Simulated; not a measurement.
{"formula": "Y6MgIn", "space_group": "P4/mmm", "property": "relaxed structure and formation energy", "method": {"name": "r²SCAN", "program": "dft", "known_error": "On alloys and other crystals with few anions or none in our tests, it missed measured formation enthalpies by 0.05 eV per atom and volumes by 1.5% on average. Its competing phases and elements may have used any of our builds. Put on one zero, their energies agreed within 0.13 meV per atom in nine of ten, but about one magnetic run in fifty ended in another state."}, "notes": ["A learned potential took the relaxation's first steps, and DFT finished it. No distortion of lower symmetry was looked for, except any that an order of spins or orbitals brings, so the crystal may be unstable against one.", "The hull is built from a list of measured and predicted phases of these elements, in the same method. Most of those were relaxed by a learned potential and then loosely by DFT, which in a few left the potential's cell as it was.", "In our tests the cohesive energies of 22 transition metals missed by 0.4 eV per atom on average, and a compound carries its elements' errors in proportion.", "The states at the Fermi level are averaged over about 0.1 eV.", "A label such as Y1 counts that element's sites, in the structure's order.", "The formation energy is relative to hcp Y (ferromagnetic in r²SCAN, unlike the real metal; the moments lower that metal by about 40 meV per Y atom), hcp Mg and tetragonal In.", "Our list of phases has no other structure of this formula, so none was compared."], "caution": "Some of these results are doubtful; see the notes after them.", "structure": {"cell": {"a": 4.908, "c": 9.928}, "sites": [["Y", "1a", 0, 0, 0], ["Y", "1b", 0, 0, 0.5], ["Y", "4i", 0, 0.5, 0.2548], ["Mg", "1c", 0.5, 0.5, 0], ["In", "1d", 0.5, 0.5, 0.5]], "relaxed_in": "r²SCAN", "before_relaxation": {"source": "a calculated one from the Alexandria database", "space_group": "P4/mmm", "cell": {"a": 4.904, "c": 9.82}, "sites": [["Y", "1a", 0, 0, 0], ["Y", "1b", 0, 0, 0.5], ["Y", "4i", 0, 0.5, 0.2532], ["Mg", "1c", 0.5, 0.5, 0], ["In", "1d", 0.5, 0.5, 0.5]]}}, "values": {"formation_energy_eV_per_atom": -0.153, "energy_above_hull_meV_per_atom": 61, "cohesive_energy_eV_per_atom": 3.76, "band_gap_eV": 0.0, "states_at_fermi_level_per_eV_per_atom": 0.92, "unenhanced_sommerfeld_coefficient_mJ_per_K2_per_mol_of_atoms": 2.18, "density_g_per_cm3": 4.67, "volume_Å3_per_atom": 29.9, "magnetic_order": "ferromagnetic", "kind_of_order_is_decided_in_this_method": false, "net_moment_μB_per_formula_unit": 3.35, "dimensions_of_bonding": 3, "is_polar": false, "nearest_neighbours_Å": {"Y–In": 3.46, "Y–Y": 3.46, "Y–Mg": 3.47}, "neighbours": {"Y1": "4 Mg at 3.47 Å and 8 Y at 3.52 Å [cuboctahedron]", "Y2": "8 Y at 3.46 Å and 4 In at 3.47 Å [cuboctahedron]", "Y3": "8 Y (2 at 3.46, 4 at 3.47 and 2 at 3.52 Å), 2 In at 3.46 Å and 2 Mg at 3.52 Å [cuboctahedron]", "Mg": "12 Y (4 at 3.47 and 8 at 3.52 Å) [cuboctahedron]", "In": "12 Y (8 at 3.46 and 4 at 3.47 Å) [cuboctahedron]"}, "lowest_mixture_of_other_formulas": [{"formula": "Y2In", "space_group": "P6_3/mmc", "share_of_atoms": 0.375, "formation_energy_eV_per_atom": -0.495, "structure_is_from": "the Materials Project"}, {"formula": "Y", "share_of_atoms": 0.375}, {"formula": "YMg", "space_group": "Pm-3m", "share_of_atoms": 0.25, "formation_energy_eV_per_atom": -0.112, "structure_is_from": "the Materials Project"}], "energy_above_that_mixture_meV_per_atom": 61}, "notes_on_the_results": {"notes": ["The magnetic order is undecided, since the lowest states are too close to rank with confidence. DFT often gives a metal weak moments that the real one lacks, so this one's may not be real."]}, "run_times": {"relaxation_and_ground_state": ["The learned potential PET-MAD, first guess at the structure, which DFT may not use (8 atoms): 28 s on 4 vCPUs (AMD EPYC).", "r²SCAN single point, 12 runs (8 atoms): from 8 s (192 k-points, light settings) to 41 s (384 k-points, spin-polarised) on 4 vCPUs (AMD EPYC), summing to 5.0 min.", "r²SCAN single point, 6 runs (16 atoms, spin-polarised, light settings): from 20 s (96 k-points) to 47 s (100 k-points) on 16 vCPUs (AMD EPYC), summing to 3.5 min.", "r²SCAN relaxation, 4 runs (8 atoms, spin-polarised): from 17 s (192 k-points, 4 steps) to 44 s (192 k-points, 7 steps) on 16 vCPUs (AMD EPYC), summing to 2.2 min.", "r²SCAN single point (8 atoms, 192 k-points, spin-polarised, light settings): 1.8 min on 4 vCPUs (AMD EPYC).", "r²SCAN single point with band energies (8 atoms, 384 k-points, bands at 121 k-points, spin-polarised): 20 s on 16 vCPUs (AMD EPYC).", "Together these used 2.1 vCPU-hours."]}}